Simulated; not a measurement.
{"formula": "BiP", "space_group": "C2/m", "property": "plasma frequency and Fermi velocity", "method": {"name": "r²SCAN+rVV10", "program": "The DFT code and BoltzTraP2 26.3.1", "known_error": "In our tests on 28 metals, its plasma frequencies missed the measured ones by 13% in the median and were mostly too high, most of all in the magnets Fe and FeSn, at 1.7 and 2.6 times the measured."}, "notes": ["BoltzTraP2 interpolated the bands from 2692 irreducible k-points. The sums over the Fermi surface are at 300 K, without spin–orbit coupling. The plasma frequency is Drude's, unscreened. All electrons are taken to have one mean free path λ, which isn't calculated. Correlations that make electrons heavier are left out."], "caution": "Some of these results are doubtful; see the notes after them.", "values": {"plasma_frequency_eV": 4.55, "rms_fermi_velocity_1e5_m_per_s": 13.0, "resistivity_times_mean_free_path_1e-16_ohm_m2": 31.6, "lowest_plasma_frequency_eV": 0.77, "highest_plasma_frequency_eV": 7.76, "resistivity_times_mean_free_path_along_best_axis_1e-16_ohm_m2": 10.9, "resistivity_times_mean_free_path_along_worst_axis_1e-16_ohm_m2": null}, "structure": {"cell": {"a": 11.982, "b": 3.263, "c": 5.837, "beta": 108.3}, "sites": [["Bi", "4i", 0.0752, 1, 0.2636], ["P", "4i", 0.2731, 1, 0.1345]], "relaxed_in": "r²SCAN+rVV10", "starting_structure": "a calculated one from the Alexandria database"}, "ground_state": {"method": "r²SCAN+rVV10", "program": "dft", "energy_above_hull_meV_per_atom": 53, "magnetic_order": "none"}, "notes_on_the_results": {"notes": ["The plasma frequency is 7.76 eV along b, 1.13 at 12° from [10−1] and 0.77 at 28° from [101], with a root mean square of 4.55. On their own k-mesh, these sums have 0.13 states per eV and atom at the Fermi level.", "The resistivity times λ is 10.9 × 10⁻¹⁶ Ω m² along b, 437 at 14° from [10−1] and 1100 at 25° from [101], with a harmonic mean of 31.6. A product of over 999 isn't given as a value, since it is only rough, and the k-mesh's noise can make it far too low.", "Its free electrons move almost only along one direction. Such a metal often opens a gap by a Peierls distortion, which needs a larger cell or less symmetry than the relaxation allows.", "The remaining notes are on the crystal's structure and ground state.", "The crystal's relaxation began in space group P-1 with 4 atoms in the primitive cell, and ended within 0.03 Å of the higher symmetry of space group C2/m.", "Spin–orbit coupling takes the ground state's density of states at the Fermi level from 0.13 to 0.17 per eV per atom."]}, "run_times": {"this_property": ["r²SCAN+rVV10 single point with band energies, 5 runs (4 atoms, 432 k-points): from 7 s to 14 s (both of those: bands at 320 k-points) on 16 vCPUs, summing to 56 s.", "BoltzTraP2, band interpolation and Boltzmann transport, 3 runs (4 atoms, 3 bands): from 9 s (338 irreducible k-points) to 38 s (2,692 irreducible k-points) on 4 vCPUs (AMD EPYC), summing to 57 s.", "Together these used 19 vCPU-minutes."]}}